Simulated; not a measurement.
{"material": "amorphous SiO₂/largely crystalline HfO₂ with an oxide layer of 50% Ag and 50% Y, at 10.9×10¹⁴ cations/cm²", "family": "thinner and thicker dipole layers between amorphous silica and largely crystalline hafnia", "design": {"dopant": "Ag", "codopant": "Y", "share": 50, "cations": 12}, "added_cations_1e14_per_cm2": {"Ag": 5.44, "Y": 5.44}, "method": "Learned potentials made this structure. NEP89 quenched the two films, and PET-MAD relaxed them, and then, with every mass set to 25 u, melted the middle of the stack at 5000 K, held it at 3200 K for 4.5 ps, cooled it to 1400 K in 9 ps and then to 100 K, and relaxed it. r²SCAN at 500 eV (PAW, Γ point, dipole correction) then relaxed it for up to 12 steps, towards 0.12 eV/Å. Atoms tagged 0 stayed where the potentials put them, and those tagged 2 moved as one body. The undoped stacks' and crystalline oxides' values were calculated beforehand in the DFT code, with the same PAW files. A threshold shift is the vacuum step of a blank, which is the same stack with a layer of HfO₂, less this stack's. The blank's layer has as many cations as this one. What HSE06 adds to the blank is taken from a blank with eight. No cell was tested for whether bonds still join the silica to the hafnia.", "check_against_measurements": "At this dose the method failed its check. With La, Al and Y, mean shifts from the blank were 0.37 V off, where predicting no shift gives 0.29, though the three came out in the measured order. From the stack with no layer, which wasn't the check's zero, they were 0.20 V off. The measured values were interpolated or scaled from other doses, and the other elements and quantities are unchecked at this one. No measured shift was compared for Ag. Measured with Y alone, in other stacks: −0.14 V for 0.1 nm of its oxide, and −0.22 V for 0.7 nm (Zheng et al., IEEE Transactions on Electron Devices, 2022).", "limits": "There is no silicon channel, gate metal or fixed charge, and the layer was put at the interface by hand. The potentials have no explicit long-range electrostatics. PET-MAD's energies favour large dipoles more than r²SCAN's do, so it probably exaggerates differences between layers. The slab's free faces can set its gap. The melt's height is fixed by an assumed volume for each oxide, which the added thickness mostly repeats.", "note": "This is one small glass. Its step scatters from glass to glass by 0.6 to 1.2 V, depending on the layer, so only the mean of many is a prediction. A state's shares are as the DFT code divides it among the atoms, and another division would give other shares.", "zero_of_the_shifts": "The blank only adds HfO₂ to HfO₂, which should shift nothing, yet its vacuum step lies 0.41 ± 0.05 V from that of the stack with no layer, for an unknown cause. So the zero of these shifts is unsure by about that much, and those from the blank were mostly more negative than the measured ones.", "threshold_shift_of_all_cells_V": {"mean": -1.019, "standard_error": 0.088, "cells": 117, "mean_from_the_stack_with_no_layer": -0.579}, "r2SCAN": {"vacuum_step_hafnia_less_silica_eV": -0.388, "slab_gap_eV": 2.402, "highest_filled_state_shares": {"O": 0.46, "Si": 0.01, "Hf": 0.01, "Y": 0.0, "Ag": 0.51}, "lowest_empty_state_shares": {"O": 0.44, "Si": 0.06, "Hf": 0.02, "Y": 0.03, "Ag": 0.45}, "threshold_shift_V": -1.268, "largest_force_left_eV_per_angstrom": 0.09, "dopants": {"Ag": {"effective_coordination_number": 2.93, "oxygen_bond_angstrom": 2.283, "share_of_its_oxygens_on_Si": 0.59, "share_of_its_oxygens_on_Hf": 0.53}, "Y": {"effective_coordination_number": 4.84, "oxygen_bond_angstrom": 2.241, "share_of_its_oxygens_on_Si": 0.33, "share_of_its_oxygens_on_Hf": 0.67}}, "Si_O_Si_bridges": 41, "oxygens_on_one_Si": 14, "O_O_bonds": 0}, "structure_from_the_learned_potentials": {"cell_angstrom": [10.5, 10.5, 30.0], "elements": "O Si O O Si O O O O O O O Si Si O O Si Si O O Si O O O O O O Si Si O Si Si O Si Si Si O Si O O O Si Si O O O O O Si Si O O Si Si O O O O O O Si O O O O Si O O O O Si O O O O Hf O O Hf O O O O O O O Hf O O O O O O Hf O O O O Hf O O O Hf Hf O O Hf Hf O O O O O O O O Hf O Hf O Hf Hf O Hf O Hf O Hf O Hf Hf O Hf O O Hf O Hf Hf O O Hf O Hf O O O Y Y O Ag O Ag Ag O Y O Y Y O O O Ag O O Ag Y Ag", "tags": "111010100010011100000100100111111011000101011111000100100001010010110010122222112211112221212122112212111122211111121222122221212111212122211211111111111111111111111111", "positions_angstrom": [[3.917, 5.589, 10.432], [3.881, 6.747, 11.575], [10.472, 2.133, 10.781], [10.174, 3.996, 5.35], [4.032, 0.222, 15.13], [6.128, 1.006, 5.828], [5.791, 1.75, 10.366], [4.032, 7.667, 8.452], [0.287, 7.834, 7.666], [8.171, 8.088, 8.016], [8.116, 6.625, 19.174], [9.475, 1.37, 5.741], [5.433, 10.312, 6.722], [2.783, 5.134, 9.364], [9.738, 8.586, 10.04], [9.388, 0.081, 11.684], [9.619, 8.668, 8.416], [2.504, 10.096, 6.984], [2.319, 4.42, 5.729], [2.261, 8.677, 6.182], [0.765, 8.012, 6.122], [6.979, 6.778, 10.139], [1.303, 0.606, 6.611], [10.314, 9.224, 5.511], [3.611, 5.962, 18.503], [5.412, 8.695, 6.405], [7.575, 3.194, 5.652], [5.15, 3.167, 14.285], [8.199, 5.935, 17.698], [6.328, 4.363, 10.951], [6.751, 5.868, 11.521], [9.003, 1.444, 10.943], [10.022, 4.444, 10.024], [4.936, 7.294, 7.147], [6.369, 2.841, 11.463], [0.585, 3.652, 10.947], [6.409, 2.52, 7.954], [6.594, 1.3, 9.016], [6.242, 6.45, 7.594], [1.96, 3.955, 10.122], [8.523, 5.543, 8.574], [9.218, 8.951, 11.61], [10.264, 0.127, 6.395], [8.125, 1.134, 9.576], [0.661, 4.075, 12.494], [2.786, 6.613, 12.723], [6.554, 3.562, 14.985], [5.413, 6.685, 12.144], [9.132, 2.937, 6.059], [0.816, 5.0, 5.982], [6.099, 10.469, 8.205], [1.996, 6.663, 9.232], [6.217, 2.586, 6.329], [9.75, 4.507, 8.448], [4.075, 4.362, 14.48], [9.269, 3.171, 7.663], [0.504, 5.069, 7.58], [4.152, 6.164, 6.271], [0.719, 6.55, 5.418], [3.43, 8.241, 10.804], [3.755, 4.588, 6.501], [5.434, 2.671, 12.766], [2.544, 9.824, 8.576], [3.454, 4.271, 8.065], [7.656, 8.685, 11.922], [7.463, 6.754, 8.587], [5.248, 9.704, 15.445], [8.12, 6.919, 16.44], [3.888, 0.28, 6.581], [4.923, 3.544, 6.003], [2.783, 8.17, 9.271], [9.679, 10.195, 7.858], [0.465, 7.983, 16.726], [2.688, 2.456, 22.63], [10.462, 2.448, 22.824], [4.092, 7.698, 23.12], [2.72, 0.7, 24.581], [7.972, 0.7, 24.581], [10.209, 3.138, 17.596], [2.848, 6.474, 15.967], [10.456, 5.945, 22.829], [7.966, 4.199, 24.595], [10.423, 5.53, 14.694], [6.895, 4.972, 17.503], [8.839, 9.61, 15.039], [8.038, 9.792, 18.813], [9.339, 4.195, 23.12], [2.716, 4.197, 24.59], [0.281, 0.693, 24.639], [1.592, 3.251, 16.783], [2.679, 5.942, 22.633], [7.209, 1.068, 16.273], [7.929, 5.943, 22.634], [9.847, 6.051, 20.166], [7.938, 2.459, 22.634], [10.462, 9.443, 22.821], [5.451, 9.414, 19.69], [3.689, 7.594, 20.998], [1.429, 2.448, 24.212], [7.968, 7.696, 24.585], [1.603, 0.2, 20.253], [5.527, 7.703, 24.65], [3.305, 2.36, 17.163], [6.837, 2.943, 17.019], [1.18, 6.673, 19.461], [9.21, 4.282, 21.007], [4.092, 4.199, 23.119], [6.68, 2.451, 24.217], [5.208, 9.447, 22.828], [5.495, 1.617, 18.218], [9.073, 0.607, 20.96], [6.6, 3.632, 20.202], [9.425, 7.741, 21.044], [4.076, 4.116, 20.977], [6.636, 1.137, 20.7], [0.277, 7.696, 24.645], [5.09, 2.373, 20.13], [5.532, 0.699, 24.642], [9.344, 7.694, 23.117], [5.525, 4.199, 24.649], [7.248, 9.784, 20.608], [4.098, 0.701, 23.116], [2.716, 7.696, 24.587], [6.676, 5.948, 24.22], [5.213, 2.452, 22.827], [8.283, 2.558, 20.452], [5.205, 5.951, 22.834], [3.369, 9.479, 20.301], [2.686, 9.446, 22.632], [2.885, 5.7, 20.4], [2.049, 7.258, 17.686], [8.289, 2.53, 18.446], [1.428, 9.443, 24.212], [3.114, 2.427, 19.129], [7.938, 9.446, 22.633], [1.811, 2.321, 20.625], [0.274, 4.195, 24.646], [9.349, 0.695, 23.115], [6.678, 9.448, 24.214], [3.975, 0.855, 21.038], [9.651, 5.113, 18.039], [1.424, 5.943, 24.216], [1.417, 4.315, 20.569], [9.062, 0.961, 15.509], [3.04, 10.386, 13.913], [2.844, 8.869, 18.477], [0.078, 2.265, 19.504], [10.224, 0.008, 19.155], [2.002, 5.244, 14.168], [4.482, 1.84, 15.047], [1.688, 8.763, 13.153], [3.223, 0.427, 16.566], [1.179, 1.002, 13.707], [5.836, 9.119, 10.777], [9.812, 1.927, 13.951], [6.188, 10.109, 17.556], [10.128, 8.212, 12.727], [9.608, 7.583, 15.003], [9.1, 4.072, 13.811], [10.295, 0.999, 17.114], [4.768, 3.653, 17.046], [7.953, 2.433, 11.797], [6.691, 9.267, 13.793], [8.886, 3.19, 16.078], [7.864, 5.591, 12.638], [1.268, 9.868, 16.032], [4.779, 5.648, 16.548], [6.47, 5.87, 20.659]]}, "structure_after_r2SCAN": {"cell_angstrom": [10.5, 10.5, 30.0], "elements": "O Si O O Si O O O O O O O Si Si O O Si Si O O Si O O O O O O Si Si O Si Si O Si Si Si O Si O O O Si Si O O O O O Si Si O O Si Si O O O O O O Si O O O O Si O O O O Si O O O O Hf O O Hf O O O O O O O Hf O O O O O O Hf O O O O Hf O O O Hf Hf O O Hf Hf O O O O O O O O Hf O Hf O Hf Hf O Hf O Hf O Hf O Hf Hf O Hf O O Hf O Hf Hf O O Hf O Hf O O O Y Y O Ag O Ag Ag O Y O Y Y O O O Ag O O Ag Y Ag", "tags": "111010100010011100000100100111111011000101011111000100100001010010110010122222112211112221212122112212111122211111121222122221212111212122211211111111111111111111111111", "positions_angstrom": [[3.884, 5.575, 10.421], [3.8, 6.752, 11.545], [10.433, 2.135, 10.734], [10.174, 3.996, 5.35], [3.862, 0.336, 14.761], [6.128, 1.006, 5.828], [5.733, 1.767, 10.302], [4.032, 7.667, 8.452], [0.287, 7.834, 7.666], [8.171, 8.088, 8.016], [7.919, 6.633, 18.888], [9.475, 1.37, 5.741], [5.433, 10.312, 6.722], [2.762, 5.13, 9.346], [9.754, 8.602, 10.024], [9.328, 0.095, 11.656], [9.619, 8.668, 8.416], [2.504, 10.096, 6.984], [2.319, 4.42, 5.729], [2.261, 8.677, 6.182], [0.765, 8.012, 6.122], [6.926, 6.84, 10.102], [1.303, 0.606, 6.611], [10.314, 9.224, 5.511], [3.474, 6.049, 18.151], [5.412, 8.695, 6.405], [7.575, 3.194, 5.652], [5.011, 3.281, 14.056], [8.019, 6.012, 17.392], [6.324, 4.43, 10.824], [6.677, 5.928, 11.458], [8.957, 1.473, 10.948], [10.014, 4.459, 10.02], [4.936, 7.294, 7.147], [6.293, 2.912, 11.339], [0.578, 3.638, 10.906], [6.409, 2.52, 7.954], [6.594, 1.3, 9.016], [6.242, 6.45, 7.594], [1.944, 3.924, 10.07], [8.523, 5.543, 8.574], [9.174, 8.969, 11.556], [10.264, 0.127, 6.395], [8.113, 1.138, 9.566], [0.641, 4.067, 12.439], [2.66, 6.623, 12.63], [6.43, 3.655, 14.707], [5.338, 6.71, 12.099], [9.132, 2.937, 6.059], [0.816, 5.0, 5.982], [6.099, 10.469, 8.205], [1.991, 6.662, 9.205], [6.217, 2.586, 6.329], [9.75, 4.507, 8.448], [3.943, 4.464, 14.29], [9.269, 3.171, 7.663], [0.504, 5.069, 7.58], [4.152, 6.164, 6.271], [0.719, 6.55, 5.418], [3.406, 8.254, 10.775], [3.755, 4.588, 6.501], [5.245, 2.782, 12.543], [2.544, 9.824, 8.576], [3.454, 4.271, 8.065], [7.609, 8.7, 11.808], [7.463, 6.754, 8.587], [5.046, 9.794, 15.12], [7.889, 7.079, 16.204], [3.888, 0.28, 6.581], [4.923, 3.544, 6.003], [2.771, 8.174, 9.248], [9.679, 10.195, 7.858], [0.254, 8.148, 16.556], [2.545, 2.5, 22.206], [10.319, 2.492, 22.4], [3.949, 7.741, 22.696], [2.577, 0.743, 24.157], [7.829, 0.743, 24.157], [10.092, 3.22, 17.229], [2.704, 6.604, 15.668], [10.313, 5.988, 22.405], [7.823, 4.242, 24.171], [10.253, 5.607, 14.556], [6.766, 5.022, 17.127], [8.655, 9.675, 14.739], [7.942, 9.854, 18.386], [9.196, 4.238, 22.696], [2.573, 4.24, 24.166], [0.138, 0.737, 24.215], [1.467, 3.424, 16.342], [2.536, 5.986, 22.208], [7.057, 1.154, 15.883], [7.786, 5.986, 22.21], [9.718, 6.088, 19.804], [7.796, 2.502, 22.21], [10.32, 9.486, 22.397], [5.356, 9.455, 19.276], [3.572, 7.645, 20.584], [1.287, 2.491, 23.788], [7.826, 7.739, 24.161], [1.486, 0.245, 19.834], [5.384, 7.746, 24.226], [3.138, 2.445, 16.764], [6.674, 2.984, 16.723], [1.048, 6.749, 19.113], [9.058, 4.309, 20.594], [3.949, 4.242, 22.695], [6.538, 2.494, 23.793], [5.065, 9.491, 22.404], [5.324, 1.609, 17.811], [8.953, 0.638, 20.536], [6.456, 3.65, 19.685], [9.301, 7.806, 20.628], [3.928, 4.155, 20.555], [6.509, 1.176, 20.271], [0.134, 7.74, 24.22], [4.937, 2.406, 19.705], [5.389, 0.742, 24.218], [9.201, 7.737, 22.693], [5.382, 4.242, 24.224], [7.152, 9.824, 20.184], [3.955, 0.744, 22.692], [2.574, 7.739, 24.163], [6.533, 5.991, 23.796], [5.07, 2.495, 22.403], [8.138, 2.587, 20.041], [5.062, 5.994, 22.409], [3.267, 9.528, 19.894], [2.543, 9.49, 22.207], [2.729, 5.754, 20.012], [1.91, 7.373, 17.358], [8.187, 2.553, 18.044], [1.286, 9.487, 23.788], [2.948, 2.467, 18.72], [7.795, 9.49, 22.208], [1.655, 2.366, 20.22], [0.132, 4.238, 24.222], [9.206, 0.738, 22.69], [6.536, 9.491, 23.79], [3.855, 0.892, 20.621], [9.484, 5.197, 17.688], [1.282, 5.986, 23.792], [1.256, 4.366, 20.154], [8.927, 1.029, 15.174], [3.013, 10.569, 13.425], [2.78, 8.964, 18.056], [-0.05, 2.308, 19.096], [10.122, 0.035, 18.719], [1.822, 5.25, 14.079], [4.357, 1.946, 14.804], [1.66, 8.851, 12.956], [2.938, 0.529, 16.114], [1.097, 1.118, 13.324], [5.726, 9.166, 10.778], [9.699, 1.974, 13.626], [6.093, 10.136, 17.161], [10.097, 8.219, 12.642], [9.445, 7.651, 14.811], [8.983, 4.138, 13.64], [10.212, 1.096, 16.723], [4.623, 3.728, 16.805], [7.863, 2.489, 11.72], [6.528, 9.362, 13.566], [8.763, 3.244, 15.735], [7.79, 5.697, 12.568], [1.096, 9.894, 15.568], [4.641, 5.722, 16.268], [6.239, 5.896, 20.249]]}, "run_times": ["melt and quench of 2 cells with the learned potential PET-MAD, 64 runs (168 atoms): 2,908 to 5,626 s each on 4 vCPUs (AMD EPYC, Intel Xeon).", "r²SCAN relaxation, 120 runs (168 atoms): 112 to 866 s each on 16 vCPUs (AMD EPYC, Intel Xeon).", "HSE06 single point, 4 runs (168 atoms): 666 to 1,757 s each on 16 vCPUs (AMD EPYC, Intel Xeon)."]}